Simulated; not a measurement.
{"formula": "Na2Mg2SbP", "space_group": "P4mm", "property": "refractive index and optical absorption", "method": {"name": "r²SCAN by independent particles, moved to HSE06's gap, without excitons, local fields, phonons or spin–orbit coupling", "program": "dft", "known_error": "In our tests on 54 crystals with direct gaps over 1.2 eV, it missed the refractive index measured below the gap by 3% on average, while Abbe numbers were about a quarter too high, and absorption near the edge was often only half the measured."}, "notes": ["If p, d or f levels of Sb form a band edge, spin–orbit coupling mixes them, which can shrink the spread between polarisations.", "The onsets share the error of HSE06's gap. In our tests on 150 semiconductors to which it gave 1 to 4 eV, HSE06 missed the measured gap by 0.3 eV on average, and was up to about 1 eV too narrow in ionic ones.", "The remaining notes are on the crystal's structure and ground state.", "The gap in r²SCAN is typically 20 to 30% too narrow, by our tests.", "With spin–orbit coupling a gap in r²SCAN is usually too narrow, so it needn't be nearer the real one than the gap without."], "caution": "Some of these results are doubtful; see the notes after them.", "values": {"refractive_index_at_long_wavelengths": 2.72, "electronic_permittivity": 7.41, "refractive_index_at_589_nm": 3.14, "refractive_index_at_589_nm_by_polarisation": {"across c": 3.1, "along c": 3.21}, "birefringence_at_long_wavelengths": 0.044, "birefringence_at_589_nm": 0.103, "abbe_number": null, "onset_of_direct_absorption_at_1_per_μm_eV": 2.05, "onset_above_band_gap_eV": 0.61, "onset_of_direct_absorption_at_10_per_μm_eV": 3.02, "direct_absorption_at_589_nm_per_μm": 1.2, "efficiency_of_an_ideal_solar_cell_0.5_μm_thick_by_direct_absorption_percent": 22.9}, "structure": {"cell": {"a": 4.47, "c": 7.294}, "sites": [["Na", "1a", 0, 0, 0], ["Na", "1b", 0.5, 0.5, 0.2669], ["Mg", "2c", 0.5, 0, 0.6594], ["Sb", "1a", 0, 0, 0.4192], ["P", "1b", 0.5, 0.5, 0.8534]], "relaxed_in": "r²SCAN", "starting_structure": "a calculated one from the Open Quantum Materials Database"}, "ground_state": {"method": "r²SCAN", "program": "dft", "energy_above_hull_meV_per_atom": 32, "magnetic_order": "none"}, "notes_on_the_results": {"notes": ["Every transition is moved up by 0.10 eV, which makes the least direct gap 1.47 eV, as in HSE06. The band gap in HSE06 is 1.44 eV, and without phonons nothing is absorbed between the two.", "The transition across r²SCAN's least direct gap, at Γ, is allowed: its Kane energy 2|p|²/m is 1.62 eV, as a mean over polarisations (2.4 across c and 0.00 along c). That is summed over the 2 transitions within about 0.03 eV of the lowest.", "Direct absorption that is under 1 per μm, but can still matter in a thick piece, begins at the least direct gap of 1.47 eV.", "Some polarisation reaches 1 per μm at 1.54 eV, and at 2.14 eV all of them do, a spread of 0.59 eV. By axis, it is first reached at 1.54 eV across c and 2.05 eV along c. In between, the strongest absorption falls back to 1.0 per μm, at 2.05 eV.", "Up to 8 eV, the mean ε₂, smoothed by 0.1 eV, has a peak of 20 at 3.9 eV.", "Light of 589 nm lies above the direct gap, so the index there is the real part of a complex one, which we haven't tested and which can change fast with the wavelength. The mean index rises by 0.3590 from 656 to 486 nm, for an Abbe number of 6.0, which doesn't count, since the crystal absorbs at or near those wavelengths.", "Sunlight (AM1.5G) offers 31.2 mA/cm² above the band gap of 1.44 eV, of which a film 500 nm thick on a mirror, with no reflection at its front, absorbs 21.9. With only the radiative loss of a perfect absorber with that gap, a film's efficiency would be 22.9%.", "Spin–orbit coupling, which is left out, narrows the least direct gap by 0.16 eV, and may move the onsets by as much. The absorption at 589 nm could then be much stronger."]}, "run_times": {"this_property": ["HSE06 single point with band energies (6 atoms, 108 k-points, bands at 4 k-points): 23 s on 16 vCPUs (Intel Xeon).", "r²SCAN single point with independent-particle optics (6 atoms, 128 k-points, 57 bands, k·p interpolation between the k-points): 39 s on 4 vCPUs (Intel Xeon).", "r²SCAN single point with independent-particle optics (6 atoms, 128 k-points, 1 k-point for the optics, 10 empty bands): 11 s on 4 vCPUs (Intel Xeon).", "Together these used 9.5 vCPU-minutes."]}}